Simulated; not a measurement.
{"formula": "Sc3GaS2", "space_group": "Immm", "property": "relaxed structure and formation energy", "method": {"name": "r²SCAN", "program": "dft", "known_error": "On compounds other than oxides and halides in our tests, it missed measured formation enthalpies by 0.06 eV per atom and volumes by 1.6% on average. Its competing phases and elements may have used any of our builds. Put on one zero, their energies agreed within 0.13 meV per atom in nine of ten, but about one magnetic run in fifty ended in another state."}, "notes": ["A learned potential took the relaxation's first steps, and DFT finished it. No distortion of lower symmetry was looked for, except any that an order of spins or orbitals brings, so the crystal may be unstable against one.", "The hull is built from a list of measured and predicted phases of these elements, in the same method. Most of those were relaxed by a learned potential and then loosely by DFT, which in a few left the potential's cell as it was.", "In our tests the cohesive energies of 22 transition metals missed by 0.4 eV per atom on average, and a compound carries its elements' errors in proportion.", "The states at the Fermi level are averaged over about 0.1 eV.", "A label such as Sc1 counts that element's sites, in the structure's order.", "The formation energy is relative to hcp Sc (ferromagnetic in r²SCAN, unlike the real metal; the moments lower that metal by about 40 meV per Sc atom), α-Ga and orthorhombic S₈.", "Our list of phases has no other structure of this formula, so none was compared."], "values": {"formation_energy_eV_per_atom": -1.619, "energy_above_hull_meV_per_atom": 38, "cohesive_energy_eV_per_atom": 5.09, "band_gap_eV": 0.0, "states_at_fermi_level_per_eV_per_atom": 0.19, "unenhanced_sommerfeld_coefficient_mJ_per_K2_per_mol_of_atoms": 0.46, "density_g_per_cm3": 3.97, "volume_Å3_per_atom": 18.75, "magnetic_order": "none", "dimensions_of_bonding": 3, "is_polar": false, "nearest_neighbours_Å": {"Sc–S": 2.6, "Sc–Ga": 2.67}, "neighbours": {"Sc1": "4 S at 2.65 Å, 2 Ga at 2.67 Å and 2 Sc at 3.63 Å", "Sc2": "4 S (2 at 2.60 and 2 at 2.67 Å), 2 Ga at 2.71 Å and 11 Sc at 3.63 to 3.80 Å", "Ga": "6 Sc (2 at 2.67 and 4 at 2.71 Å) [octahedron, angles 84 to 96°]", "S": "6 Sc (2 at 2.60, 2 at 2.65 and 2 at 2.67 Å) [SSc₆ octahedron]"}, "shortest_distances_of_other_pairs_Å": {"Ga–Ga": 3.63}, "lowest_mixture_of_other_formulas": [{"formula": "Sc2GaS", "space_group": "Cmcm", "share_of_atoms": 0.667, "formation_energy_eV_per_atom": -1.424, "structure_is_from": "Alexandria"}, {"formula": "ScS", "space_group": "P6_3/mmc", "share_of_atoms": 0.333, "formation_energy_eV_per_atom": -2.123, "structure_is_by_analogy": true}], "energy_above_that_mixture_meV_per_atom": 38}, "structure": {"cell": {"a": 3.632, "b": 5.341, "c": 11.6}, "sites": [["Sc", "2a", 0, 0, 0], ["Sc", "4i", 0, 0, 0.3267], ["Ga", "2d", 0.5, 0, 0.5], ["S", "4j", 0.5, 0, 0.1666]], "relaxed_in": "r²SCAN", "before_relaxation": {"source": "a calculated one from the Alexandria database", "space_group": "Immm", "cell": {"a": 3.632, "b": 5.35, "c": 11.63}, "sites": [["Sc", "2a", 0, 0, 0], ["Sc", "4i", 0, 0, 0.3243], ["Ga", "2d", 0.5, 0, 0.5], ["S", "4j", 0.5, 0, 0.1655]]}}, "notes_on_the_results": {"notes": ["Through its 4 S, Sc1 shares edges with 4 Sc, and corners with 12 Sc (Sc–S–Sc 91 to 179°). Through its 4 S, Sc2 shares edges with 5 Sc, and corners with 10 Sc (Sc–S–Sc 89 to 179°). That count leaves out Ga.", "No lower state came from starting with parallel spins.", "Its electrons could fill whole bands, but these overlap the next by at least 1.15 eV."]}, "run_times": {"relaxation_and_ground_state": ["The learned potential PET-MAD, first guess at the structure, which DFT may not use (6 atoms): 11 s on 4 vCPUs (AMD EPYC).", "r²SCAN single point, 5 runs (6 atoms): from 8 s (72 k-points, spin-polarised) to 15 s (960 k-points) on 4 vCPUs (AMD EPYC), summing to 54 s.", "r²SCAN relaxation (6 atoms, 320 k-points, 6 steps): 15 s on 4 vCPUs (AMD EPYC).", "r²SCAN relaxation (6 atoms, 960 k-points, 4 steps): 9 s on 16 vCPUs (AMD EPYC).", "r²SCAN single point with band energies (6 atoms, 432 k-points, bands at 307 k-points): 7 s on 16 vCPUs (AMD EPYC).", "Together these used 9.6 vCPU-minutes."]}}